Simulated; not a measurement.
{"formula": "Ba4AgF10", "space_group": "R-3m", "property": "orbital make-up of the electronic states", "method": {"name": "r²SCAN, with Löwdin's projections of the states", "program": "our DFT code", "known_error": "In our tests on 61 crystals, our DFT code and VASP agreed within 0.05 eV on a centre and 1 point on a share nine times in ten, but another choice of orbitals often changes a share by 10 to 60% of itself, and typically moves a centre by 0.1 eV, or by 0.3 for an early metal's d and 0.7 for a metal's p."}, "notes": ["Our DFT code projects the states on free atoms' orbitals, made orthogonal by Löwdin's method, and our own script averages over energy, so counts and shares are approximate.", "A shell's centre is the mean energy of the middle 80% of its filled states, over all its element's atoms, and its marks are the means around their 10% and 90% points. Its count includes its share of the bonds, so a formally empty shell has one too.", "What a shell has below the lowest energy that is counted, as in the 2s bands of N, O and F, is left out, so its count can be short.", "Energies are from the valence-band top, and states are counted down to −12 eV, or −17 for Ba 5p. A shell may have gaps between its marks, so its centre is a mean and needn't be a level. Weight in a distant band can pull a mark far out, and the centre too.", "The shares of the highest filled and the lowest empty state are means over any states that are degenerate with them. Those within 0.3 eV can differ, since a flatter band nearby can outweigh that state.", "The rest of the states lies in shells that aren't named, such as most elements' outer s, or in no orbital, as between the atoms. Most metals' empty p shells aren't projected on, so their neighbours' counts and shares take in part of that weight.", "The empty d shell of Ba is projected on for the shares, and not for the counts.", "The d shell of Ba is wide enough to take in part of the neighbours' states, so its weight in the filled states can be too high.", "These states are calculated without spin–orbit coupling, which would split Ba 5p.", "The remaining notes are on the crystal's structure and ground state.", "r²SCAN can choose the wrong magnetic order, or give one to a crystal that really has none."], "caution": "The crystal's structure or ground state is in some doubt; see the notes after the results.", "values": {"filled_shells": {"Ag 4d": {"electrons_per_atom": 9.3, "centre_eV": -2.37, "lower_mark_eV": -4.5, "upper_mark_eV": -0.7}, "Ba 5p": {"electrons_per_atom": 5.9, "centre_eV": -10.05, "lower_mark_eV": -10.2, "upper_mark_eV": -8.6}, "F 2p": {"electrons_per_atom": 5.8, "centre_eV": -2.67, "lower_mark_eV": -4.1, "upper_mark_eV": -1.4}}, "shares_within_0.3_eV_of_the_valence_band_top_percent": {"F 2p": 63, "Ag 4d": 35, "Ba 5d": 1, "the rest": 1}, "shares_within_0.3_eV_of_the_conduction_band_bottom_percent": {"Ag 4d": 60, "F 2p": 33, "Ba 5d": 1, "the rest": 5}, "shares_of_the_highest_filled_state_percent": {"F 2p": 71, "Ag 4d": 28, "Ba 5d": 1, "the rest": 1}, "shares_of_the_lowest_empty_state_percent": {"Ag 4d": 64, "F 2p": 26, "Ba 5d": 2, "the rest": 7}, "other_spins_edge_below_the_valence_band_top_eV": 0.33, "other_spins_edge_above_the_conduction_band_bottom_eV": 4.67, "top_and_bottom_have_opposite_spins": false}, "structure": {"cell": {"a": 4.363, "c": 50.384}, "sites": [["Ag", "3a", 0, 0, 0], ["Ba", "6c", 0, 0, 0.2023], ["Ba", "6c", 0, 0, 0.3928], ["F", "6c", 0, 0, 0.0414], ["F", "6c", 0, 0, 0.149], ["F", "6c", 0, 0, 0.2559], ["F", "6c", 0, 0, 0.3427], ["F", "6c", 0, 0, 0.4466]], "relaxed_in": "r²SCAN", "starting_structure": "a calculated one from the Alexandria database"}, "ground_state": {"method": "r²SCAN", "program": "our DFT code", "energy_above_hull_meV_per_atom": 55, "magnetic_order": "ferromagnetic", "kind_of_order_is_decided_in_this_method": false}, "notes_on_the_results": {"notes": ["The highest energy at which Ba 5p holds most of the states is −9.73 eV, and the next band begins 3.85 eV above that.", "The remaining notes are on the crystal's structure and ground state.", "The magnetic order is undecided, since the lowest states are too close to rank with confidence.", "Without a U, the gap in r²SCAN of a compound with moments on an open d shell can be several times too narrow."]}, "run_times": {"this_property": ["Our DFT code, r²SCAN single point with density of states, 2 runs (15 atoms, 8×8×8 k-mesh, 15×15×15 k-mesh for the density of states, spin-polarised): 1.8 to 2.0 min each on 16 vCPUs (AMD EPYC).", "Of these, the runs added for the analysis of the shells (methods run: r²SCAN) used 29 vCPU-minutes.", "Of these, the runs added for the analysis of the band edges (methods run: r²SCAN) used 33 vCPU-minutes.", "A calculation may also rest on runs that weren't added for it."]}}